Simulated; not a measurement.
{"formula": "MnRh2Pt", "space_group": "P4/mmm", "property": "relaxed structure and formation energy", "method": {"name": "r²SCAN", "program": "dft", "known_error": "On magnetic metals in our tests, it missed measured formation enthalpies by 0.08 eV per atom and volumes by 2% on average. Its competing phases and elements may have used any of our builds. Put on one zero, their energies agreed within 0.13 meV per atom in nine of ten, but about one magnetic run in fifty ended in another state."}, "notes": ["A learned potential took the relaxation's first steps, and DFT finished it. No distortion of lower symmetry was looked for, except any that an order of spins or orbitals brings, so the crystal may be unstable against one.", "The values with spin–orbit coupling rest on a further run, with no atom moved and the spins started along c. All the others leave it out.", "The hull is built from a list of measured and predicted phases of these elements, in the same method. Most of those were relaxed by a learned potential and then loosely by DFT, which in a few left the potential's cell as it was.", "In our tests the cohesive energies of 22 transition metals missed by 0.4 eV per atom on average, and a compound carries its elements' errors in proportion.", "The states at the Fermi level are averaged over about 0.1 eV.", "The formation energy is relative to antiferromagnetic δ-Mn (lower in r²SCAN than its usual form), fcc Rh and fcc Pt.", "Our list of phases has no other structure of this formula, so none was compared.", "r²SCAN can give a metal moments that are too large, or that the real one lacks, and can choose the wrong order."], "values": {"formation_energy_eV_per_atom": -0.346, "energy_above_hull_meV_per_atom": 34, "cohesive_energy_eV_per_atom": 5.29, "band_gap_eV": 0.0, "states_at_fermi_level_per_eV_per_atom": 0.69, "unenhanced_sommerfeld_coefficient_mJ_per_K2_per_mol_of_atoms": 1.64, "density_g_per_cm3": 13.39, "volume_Å3_per_atom": 14.14, "magnetic_order": "antiferromagnetic", "kind_of_order_is_decided_in_this_method": true, "net_moment_μB_per_formula_unit": 0.0, "formation_energy_with_spin_orbit_eV_per_atom": -0.344, "band_gap_with_spin_orbit_eV": 0.0, "states_at_fermi_level_with_spin_orbit_per_eV_per_atom": 0.71, "dimensions_of_bonding": 3, "is_polar": false, "nearest_neighbours_Å": {"Mn–Rh": 2.71, "Rh–Pt": 2.71}, "neighbours": {"Mn": "8 Rh at 2.71 Å and 4 Pt at 2.72 Å [cuboctahedron]", "Rh": "4 Mn at 2.71 Å, 4 Pt at 2.71 Å and 4 Rh at 2.72 Å [cuboctahedron]", "Pt": "8 Rh at 2.71 Å and 4 Mn at 2.72 Å [cuboctahedron]"}, "shortest_distances_of_other_pairs_Å": {"Mn–Mn": 3.82, "Pt–Pt": 3.82}, "lowest_mixture_of_other_formulas": [{"formula": "MnPt", "space_group": "P4/mmm", "share_of_atoms": 0.5, "formation_energy_eV_per_atom": -0.76, "structure_is_from": "the Materials Project"}, {"formula": "Rh", "share_of_atoms": 0.5}], "energy_above_that_mixture_meV_per_atom": 34}, "structure": {"cell": {"a": 3.845, "c": 3.825}, "sites": [["Mn", "1a", 0, 0, 0], ["Rh", "2e", 0, 0.5, 0.5], ["Pt", "1c", 0.5, 0.5, 0]], "relaxed_in": "r²SCAN", "before_relaxation": {"source": "a calculated one from the Open Quantum Materials Database", "space_group": "P4/mmm", "cell": {"a": 3.857, "c": 3.828}, "sites": [["Mn", "1a", 0, 0, 0], ["Rh", "2e", 0, 0.5, 0.5], ["Pt", "1c", 0.5, 0.5, 0]]}}, "run_times": {"relaxation_and_ground_state": ["The learned potential PET-OMat, first guess at the structure, which DFT may not use (4 atoms): 8 s on 4 vCPUs (Intel Xeon).", "r²SCAN single point, 10 runs (spin-polarised): from 9 s (4 atoms, 150 k-points) to 25 s (8 atoms, 384 k-points, light settings) on 4 vCPUs, summing to 2.5 min.", "r²SCAN single point (8 atoms, 800 k-points, spin-polarised): 14 s on 16 vCPUs (AMD EPYC).", "r²SCAN relaxation (4 atoms, 640 k-points, spin-polarised, 6 steps): 18 s on 4 vCPUs (AMD EPYC).", "r²SCAN relaxation, 3 runs (spin-polarised): from 14 s (4 atoms, 3,456 k-points, 4 steps) to 21 s (8 atoms, 800 k-points, 4 steps) on 16 vCPUs (AMD EPYC), summing to 49 s.", "r²SCAN single point with band energies (8 atoms, 800 k-points, bands at 304 k-points, spin-polarised): 19 s on 16 vCPUs (AMD EPYC).", "r²SCAN single point with density of states (8 atoms, 160 k-points, 1,280-point k-mesh for the density of states, spin-polarised): 19 s on 16 vCPUs (AMD EPYC).", "r²SCAN+SOC single point with density of states (8 atoms, 160 k-points, 1,280-point k-mesh for the density of states): 37 s on 16 vCPUs (AMD EPYC).", "Together these used 49 vCPU-minutes."]}}